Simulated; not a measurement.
{"formula": "PaPu2ZrN4", "space_group": "P2/m", "property": "magnetic ground state among collinear orders", "method": {"name": "r²SCAN", "program": "dft", "known_error": "On compounds of Ce, Yb and the actinides in our tests, it told rightly whether a magnet has a net moment or is an antiferromagnet in 29 of 41, and gave moments to 30 of 43 that have no magnetic order."}, "notes": ["The moments are spins alone, and a site's is that within a sphere whose radius is about 0.4 of its atom's shortest bond.", "A label such as Pu1 counts that element's sites, in the structure's order.", "The values with spin–orbit coupling rest on a further run, with no atom moved and the spins started along c. All the others leave it out. A small change in an actinide's spin doesn't show that the coupling matters little.", "Few compounds of Pa have been made, so a missing competing phase is likelier than usual.", "A partly filled 5f shell has several states in r²SCAN, and a calculation can end in one that is up to 0.1 eV per atom above the lowest, with another gap and another ranking of the magnetic orders. In our tests, r²SCAN's volumes for metals with moments on plutonium ran from 6% too small to 10% too large.", "The moments on plutonium are the spins alone, without the orbital moment, which opposes the spin and is usually as large or larger. The real moments on plutonium, and their order, may be quite different, and in many such metals they vanish. With five 5f electrons plutonium's real moment is about 1 μB at most, and with six it is zero, so a larger spin here doesn't mean a larger real moment.", "The fillings of the 5f orbitals in these states weren't compared, so some of the difference between them may not be a coupling of the spins.", "DFT can miss strong correlation in the 5f bands of protactinium and plutonium, so the real states at the Fermi level may be quite different.", "r²SCAN can give a metal moments that are too large, or that the real one lacks, and can choose the wrong order."], "caution": "Some of these results are doubtful; see the notes after them.", "values": {"magnetic_order": "antiferromagnetic", "kind_of_order_is_decided_in_this_method": true, "net_moment_μB_per_formula_unit": 0.0, "site_moments_μB": {"Pu1": [4.49, -4.49], "Pu2": [4.35, -4.35], "N1": [0.09, -0.09], "N2": [0.09, -0.09]}, "with_spin_orbit": {"sizes_of_spin_moments_μB": {"Pu": {"from": 4.13, "to": 4.27}}}, "without_it_on_the_same_k_points": {"sizes_of_spin_moments_μB": {"Pu": {"from": 4.34, "to": 4.48}}}, "list_of_orders": [{"order": "the ground state's order (spins opposed in none of the Pu1–Pu2 pairs at 3.42 Å, none of the Pu1–Pu1 pairs at 3.42 Å and all at 6.04 Å)", "energy_meV_per_magnetic_atom": -18.5}, {"order": "parallel spins", "energy_meV_per_magnetic_atom": 0}, {"order": "spins opposed in half of the Pu1–Pu2 pairs at 3.42 Å, none of the Pu1–Pu1 pairs at 3.42 Å and all at 6.04 Å", "energy_meV_per_magnetic_atom": 27}, {"order": "spins opposed in all of the Pu1–Pu2 pairs at 3.42 Å, none of the Pu1–Pu1 pairs at 3.42 Å and none at 6.04 Å", "energy_meV_per_magnetic_atom": 104}]}, "structure": {"cell": {"a": 6.003, "b": 3.418, "c": 5.925, "beta": 108.74}, "sites": [["Pa", "1a", 0, 0, 0], ["Pu", "1e", 0.5, 0.5, 0], ["Pu", "1g", 0.5, 0, 0.5], ["Zr", "1f", 0, 0.5, 0.5], ["N", "2m", 0.2186, 0, 0.7325], ["N", "2n", 0.2214, 0.5, 0.2525]], "relaxed_in": "r²SCAN", "starting_structure": "a calculated one from the Alexandria database"}, "ground_state": {"method": "r²SCAN", "program": "dft", "energy_above_hull_meV_per_atom": 5}, "notes_on_the_results": {"notes": ["By their coarse meshes of k-points, the list's energies can be several meV off.", "Spins are parallel out to 5.93 Å, and opposed in all of the Pu1–Pu1 pairs at 6.00 Å and in all of the Pu2–Pu2 pairs at 6.00 Å. The spins form alternating (100) layers, 5.7 Å apart.", "This is the lowest state found from 12 collinear starts. The list's distances and energies, per Pu, are from rougher runs with fewer k-points, on the structure relaxed from parallel spins. With the two compared states relaxed and with the full k-points, this state lies 20 meV per Pu below parallel spins. The list leaves out further states, from +41 up."]}}